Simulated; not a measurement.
{"formula": "SrEuCu2S2F2", "space_group": "P4mm", "property": "refractive index and optical absorption", "method": {"name": "r²SCAN by independent particles, moved to HSE06's gap, without excitons, local fields, phonons or spin–orbit coupling", "program": "dft", "known_error": "We have no test on magnets, and in our tests on 54 other crystals with direct gaps over 1.2 eV, it missed the refractive index measured below the gap by 3% on average."}, "notes": ["The onsets share the error of HSE06's gap. In our tests on three rock-salt chalcogenides of divalent europium, HSE06's gap was 1 to 1.5 eV narrower than the measured one, and we have no test on its other compounds.", "The remaining notes are on the crystal's structure and ground state.", "r²SCAN can make the volume of a compound of divalent Eu 5% too small.", "r²SCAN puts europium's filled 4f states too high, so the real gap may be much wider than r²SCAN's.", "r²SCAN can choose the wrong magnetic order, or give one to a crystal that really has none."], "caution": "Some of these results are doubtful; see the notes after them.", "values": {"refractive_index_at_long_wavelengths": 2.23, "electronic_permittivity": 4.95, "refractive_index_at_589_nm": 2.34, "refractive_index_at_589_nm_by_polarisation": {"across c": 2.39, "along c": 2.23}, "birefringence_at_long_wavelengths": 0.121, "birefringence_at_589_nm": 0.165, "abbe_number": null, "onset_of_direct_absorption_at_1_per_μm_eV": 2.76, "onset_above_band_gap_eV": 0.48, "onset_of_direct_absorption_at_10_per_μm_eV": 3.18, "direct_absorption_at_589_nm_per_μm": 0, "efficiency_of_an_ideal_solar_cell_0.5_μm_thick_by_direct_absorption_percent": 9.3}, "structure": {"cell": {"a": 3.916, "c": 8.632}, "sites": [["Sr", "1a", 0, 0, 0], ["Eu", "1b", 0.5, 0.5, 0.3441], ["Cu", "2c", 0.5, 0, 0.6655], ["S", "1a", 0, 0, 0.5039], ["S", "1b", 0.5, 0.5, 0.8285], ["F", "2c", 0.5, 0, 0.1704]], "relaxed_in": "r²SCAN", "starting_structure": "a calculated one from the Open Quantum Materials Database"}, "ground_state": {"method": "r²SCAN", "program": "dft", "energy_above_hull_meV_per_atom": 38, "magnetic_order": "ferromagnetic", "kind_of_order_is_decided_in_this_method": false}, "notes_on_the_results": {"notes": ["Every transition is moved up by 1.80 eV, which makes the least direct gap 2.30 eV, as in HSE06. The band gap in HSE06 is 2.28 eV, and without phonons nothing is absorbed between the two.", "The transition across r²SCAN's least direct gap, at Γ, is weak: its Kane energy 2|p|²/m is 0.04 eV, as a mean over polarisations (0.05 across c and 0.01 along c). That is summed over the 3 transitions within about 0.03 eV of the lowest. The first transition at that point whose mean Kane energy is 1 eV or more lies 1.51 eV higher.", "Direct absorption that is under 1 per μm, but can still matter in a thick piece, begins at the least direct gap of 2.30 eV.", "Some polarisation reaches 1 per μm at 2.68 eV, and at 3.03 eV all of them do, a spread of 0.35 eV. By axis, it is first reached at 2.68 eV across c and 3.03 eV along c.", "Up to 9 eV, the mean ε₂, smoothed by 0.1 eV, has peaks of 2.5 at 3.4 eV, 6.0 at 6.0 eV and 5.6 at 7.1 eV.", "The mean index rises by 0.1201 from 656 to 486 nm, for an Abbe number of 11.2, which doesn't count, since the crystal absorbs at or near those wavelengths.", "Sunlight (AM1.5G) offers 9.3 mA/cm² above the band gap of 2.28 eV, of which a film 500 nm thick on a mirror, with no reflection at its front, absorbs 5.2. With only the radiative loss of a perfect absorber with that gap, a film's efficiency would be 9.3%. That is as uncertain as the absorption near the edge.", "The shift exceeds the gap that it corrects, so the strength of the absorption near the edge is uncertain. Where that absorption is strong, the index is uncertain too, even at long wavelengths. In a magnet one shift for all transitions is crude, and those within an ion's own shell, which colour many such crystals, are missing. r²SCAN misplaces the f levels of Eu, so the transitions from or to them are unreliable.", "The remaining notes are on the crystal's structure and ground state.", "The magnetic order is undecided, since the lowest states are too close to rank with confidence.", "The gap depends on the order: in r²SCAN and on the same k-points, another state, with opposed spins and no net moment, has a gap that is 0.08 eV wider."]}, "run_times": {"this_property": ["HSE06 single point (8 atoms, 64 k-points, spin-polarised): 36 s on 16 vCPUs (Intel Xeon).", "r²SCAN single point with independent-particle optics (8 atoms, 392 k-points, 196-point k-mesh for the optics, 94 bands, k·p interpolation between the k-points, spin-polarised): 2.4 min on 4 vCPUs (Intel Xeon).", "r²SCAN single point with independent-particle optics (8 atoms, 392 k-points, 1 k-point for the optics, 29 empty bands, spin-polarised): 3.0 min on 4 vCPUs (Intel Xeon).", "Together these used 31 vCPU-minutes."]}}